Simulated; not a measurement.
{"formula": "C22H34CoN2O20Zn", "space_group": "P-1", "property": "band gap and magnetic moments under pressure", "method": {"name": "r²SCAN+U+rVV10 (U = 2.3 eV on Co), from cells of slightly less and more volume with the shape and atoms relaxed, at 0 K", "program": "dft", "known_error": "In our tests of r²SCAN on nine mostly stiff crystals without moments, the gap's dE/d ln V was on average 1.0 eV from the measured one and its dE/dP 7 meV per GPa, though a soft crystal's error per GPa can be many times that, and those tests say nothing of a magnet's slopes."}, "notes": ["Its molecules, chains or layers are only weakly bound to one another, so the modulus, and any slope per GPa, is rough.", "The remaining notes are on the crystal's structure and ground state.", "In our tests on oxides, the gap in r²SCAN with a U missed measured ones by 0.5 eV on average, and was about as often too wide as too narrow.", "r²SCAN+U+rVV10 can choose the wrong magnetic order, or give one to a crystal that really has none."], "caution": "The crystal's structure or ground state is in some doubt; see the notes after the results.", "values": {"gap_slope_with_pressure_meV_per_GPa": -74.9, "gap_slope_with_log_volume_eV": 1.6, "least_direct_gap_slope_with_log_volume_eV": 1.41, "log_moment_slope_with_log_volume": null, "hydrostatic_bulk_modulus_GPa": 21.3}, "structure": {"cell": {"a": 7.009, "b": 10.473, "c": 10.41, "alpha": 111.1, "beta": 90.11, "gamma": 102.24}, "sites": [["N", "2i", 0.0189, 0.0188, 0.6435], ["H", "2i", 0.0404, 1.0059, 0.2745], ["H", "2i", 0.0883, 0.1899, 0.4916], ["H", "2i", 0.0857, 0.3238, 0.8329], ["H", "2i", 0.1346, 0.8215, 0.3277], ["H", "2i", 0.156, 0.0893, 0.6787], ["H", "2i", 0.1583, 0.85, 0.5763], ["H", "2i", 0.1632, 0.8074, 0.7957], ["H", "2i", 0.2633, 0.9942, 0.4335], ["H", "2i", 0.2635, 0.4049, 0.3325], ["H", "2i", 0.2676, 0.146, 0.1817], ["H", "2i", 0.2895, 0.9653, 0.8325], ["H", "2i", 0.3189, 0.398, 0.4757], ["H", "2i", 0.3255, -0.0036, 0.1524], ["H", "2i", 0.33, 0.7644, 0.9448], ["H", "2i", 0.4095, 0.5604, 0.2243], ["H", "2i", 0.4377, 0.2701, 0.5904], ["H", "2i", 0.4281, 0.6317, 0.4734], ["Zn", "1a", 0, 0, 0], ["Co", "1g", 0, 0.5, 0.5], ["C", "2i", 0.05, 0.8885, 0.5341], ["C", "2i", 0.1215, 0.919, 0.4091], ["C", "2i", 0.1201, 0.5301, 0.7358], ["C", "2i", 0.1664, 0.423, 0.9066], ["C", "2i", 0.1977, 0.5426, 0.8736], ["C", "2i", 0.207, 0.2975, 0.064], ["C", "2i", 0.2392, 0.4292, 0.0335], ["C", "2i", 0.3019, 0.6705, 0.9694], ["C", "2i", 0.346, 0.5566, 0.1278], ["C", "2i", 0.3771, 0.6779, 0.0966], ["C", "2i", 0.4937, 0.1867, 0.8082], ["O", "2i", 0.0239, 0.4125, 0.6524], ["O", "2i", 0.1095, 0.1863, 0.9725], ["O", "2i", 0.1505, 0.6359, 0.6993], ["O", "2i", 0.161, 0.9074, 0.8389], ["O", "2i", 0.216, 0.0441, 0.1622], ["O", "2i", 0.2599, 0.4541, 0.4338], ["O", "2i", 0.2807, 0.304, 0.1778], ["O", "2i", 0.3893, 0.1895, 0.7105], ["O", "2i", 0.4499, 0.2974, 0.5095], ["O", "2i", 0.4913, 0.0773, 0.8337]], "relaxed_in": "r²SCAN+U+rVV10 (U = 2.3 eV on Co)", "starting_structure": "a measured one from the Crystallography Open Database"}, "ground_state": {"method": "r²SCAN+U+rVV10", "program": "dft", "energy_above_hull_meV_per_atom": 106, "band_gap_eV": 3.33, "magnetic_order": "ferromagnetic", "kind_of_order_is_decided_in_this_method": false}, "notes_on_the_results": {"notes": ["With 2% less and more volume (steps of 0.02 in ln V), and the shape and atoms relaxed, in the same magnetic order, the pressure changes by +0.45 and −0.40 GPa, which is a bulk modulus of 21.3 GPa. Each 1% of volume changes a by 0.78%, b by −0.02% and c by 0.18%, and the angles too.", "The r²SCAN+U+rVV10 gap changes by −31 meV when squeezed and by +33 meV when stretched, so dE/d ln V is 1.60 eV and dE/dP is −74.9 meV per GPa.", "The least direct gap changes by −27 meV when squeezed and by +30 meV when stretched, so its dE/d ln V is 1.41 eV and its dE/dP is −66.2 meV per GPa.", "The moments are too weak for a slope, at 0.039 μB per atom. From the squeezed cell to the stretched one, the integral of the spin density's size is 0.039, 0.039 and 0.039 μB per atom.", "The remaining notes are on the crystal's structure and ground state.", "Its volume ends 5% smaller than in the measured structure from which it began. The calculation leaves out thermal and zero-point expansion.", "The magnetic order is undecided, since the lowest states are too close to rank with confidence. The spins lie 7.0 Å or more apart and hardly couple, so they would be paramagnetic at all but the lowest temperatures."]}, "run_times": {"this_property": ["r²SCAN+U+rVV10 relaxation in a fixed cell, 11 runs (80 atoms, 72 k-points, spin-polarised): from 72 s (1 step) to 7.3 min (8 steps) on 16 vCPUs, summing to 43 min.", "r²SCAN+U+rVV10 single point with band energies, 3 runs (80 atoms, 72 k-points, spin-polarised): from 61 s (bands at 57 k-points) to 5.0 min (bands at 66 k-points) on 16 vCPUs, summing to 7.4 min.", "Together these used 13 vCPU-hours."]}}